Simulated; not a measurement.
{"material": "amorphous Ge₄₀Te₃₄Se₂₆", "family": "selector and phase-change alloys", "design": {"base": "Te", "second": "Se", "second_percent": 26, "third": "Ge", "third_percent": 40, "fourth": null, "fourth_percent": 0}, "nominal_atomic_percent": {"Ge": 40.0, "Se": 26.0, "Te": 34.0}, "method": "One cell of this glass, which learned potentials quenched from the melt and DFT then relaxed. One cell's values scatter about the glass's. The melts were cooled under a load, which was chosen to bring six trial glasses near their measured densities. So fast a quench leaves more disorder than a real glass has, and the composition may really crystallise or unmix. VASP then calculated the cells in r²SCAN+rVV10 at one k-point, without spin. A cell counts as relaxed if no force is over 0.15 eV/Å. A learned potential proposes how the ions follow a strain or a field, and directions in which it slides are pinned. That can leave one cell's modulus a fifth too high. The moduli are Voigt's averages, an upper bound. Neighbours are counted within 0.4 Å of the sum of their covalent radii but not across four-membered rings, and their means are over the atoms. The mean bond length averages each kind of bond's median. The formation energy is from the elements' crystals and molecules, whose runs had their own cutoff and k-meshes, with no correction. The electrons' responses are plain r²SCAN's. The spectrum is of independent electrons on a finer mesh, with the empty bands raised by HSE06's shift. Tauc's line is fitted where α is 100,000 to 400,000 per cm. The index is at 1550 nm, from that spectrum alone. The index leaves out the defects' absorption, below the Tauc gap or under 0.25 eV in r²SCAN. A nearly gapless cell's index can be a fifth from the others'.", "check_against_measurements": {"summary": "Against measurements on chalcogenide films and glasses, this method's mean error, and its root-mean-square error in a change, were: density 3% low and 4% (32 cases, and 1 with no value); Young's modulus 14% low and 20% (32 cases); index 7% high and 11% (18 cases); dielectric constant κ 4% high and 24% (8 cases, and 2 with no value); Tauc gap 22% low and 29% (27 cases). Over amorphous materials of all sorts, they were 1% high and 2% for 50 bond lengths, and 1% high and 13% for 53 coordination numbers. Between like materials the Tauc gap did no better than predicting no change. There were too few cases to judge dielectric constant κ. No formation energy or thermal conductivity was compared.", "properties": {"density": {"bar": "met", "least_change_taken_as_resolved": "10%"}, "Young's modulus": {"bar": "missed, with an error in a change of 20%, against a bar of 13% and 44% for predicting no change", "least_change_taken_as_resolved": "22%"}, "refractive index": {"bar": "missed, with an error in a change of 11%, against a bar of 3.5% and 22% for predicting no change", "least_change_taken_as_resolved": "13%"}, "mean bond length": {"bar": "missed, with an error in a change of 2.7% among films, against a bar of 2% and 22% for predicting no change", "least_change_taken_as_resolved": "4%"}, "mean coordination number": {"bar": "missed, with an error in a change of 13% (15% among films), against a bar of 10% and 69% for predicting no change", "least_change_taken_as_resolved": "17%"}}, "failed": {"Tauc gap, between like materials": "an error in a change of 29%, against a bar of 9% and 24% for predicting no change"}}, "atoms_in_the_cell": {"Ge": 40, "Se": 26, "Te": 34}, "density_g_per_cm3": 5.1, "youngs_modulus_gpa": 24.831, "mean_coordination": 2.72, "mean_bond_length_angstrom": 2.549, "formation_energy_ev_per_atom": -0.041, "static_dielectric_constant": 20.485, "refractive_index": 3.793, "tauc_gap_ev": 0.616, "bulk_modulus_gpa": 19.319, "shear_modulus_gpa": 9.656, "electronic_dielectric_constant": 11.908, "hse06_gap_between_levels_at_gamma_ev": 0.964, "failures": [], "structure_from_the_learned_potential": {"cubic_cell_side_angstrom": 14.438, "positions_angstrom": {"Ge": [[1.405, 0.989, 4.038], [9.123, 7.45, 13.733], [12.952, 3.953, 3.757], [0.031, 13.308, 13.529], [11.773, 1.826, 2.941], [14.2, 10.69, 4.61], [9.925, 9.432, 8.09], [3.024, 8.649, 7.663], [11.384, 12.722, 12.051], [4.272, 3.146, 11.443], [8.385, 0.383, 12.374], [3.942, 14.112, 6.225], [1.463, 11.813, 6.262], [13.411, 2.622, 6.862], [5.294, 14.046, 10.527], [7.576, 10.517, 2.537], [5.159, 12.476, 14.364], [6.573, 8.43, 1.359], [5.303, 4.15, 2.32], [8.8, 6.025, 8.432], [2.663, 0.206, 8.481], [11.552, 4.813, 0.496], [8.722, 13.006, 8.527], [6.3, 6.619, 8.598], [11.043, 1.048, 9.682], [7.508, 2.936, 1.371], [10.167, 7.954, 11.527], [8.879, 2.1, 9.001], [6.903, 1.128, 4.064], [7.933, 13.972, 1.566], [2.946, 9.97, 13.828], [5.242, 10.685, 5.05], [2.891, 6.429, 10.672], [13.8, 8.61, 7.794], [12.669, 13.683, 5.444], [12.843, 8.52, 14.244], [5.328, 7.304, 4.506], [0.799, 4.248, 2.612], [2.949, 6.3, 1.334], [0.749, 0.488, 10.406]], "Se": [[5.515, 12.348, 6.699], [7.364, 12.722, 10.49], [7.774, 2.473, 11.033], [12.899, 4.784, 6.05], [9.198, 1.24, 0.506], [1.223, 9.985, 8.57], [12.159, 10.245, 8.402], [6.854, 8.059, 13.474], [0.701, 5.823, 0.794], [8.29, 3.031, 3.743], [11.114, 0.885, 12.022], [2.643, 13.382, 4.272], [13.707, 0.089, 3.352], [11.066, 13.232, 8.883], [6.982, 9.092, 5.115], [5.1, 1.7, 5.474], [7.703, 12.044, 0.204], [5.834, 0.691, 1.916], [3.457, 12.73, 9.884], [7.901, 0.505, 7.467], [8.653, 9.195, 10.1], [8.739, 3.844, 7.385], [5.302, 11.58, 2.868], [8.631, 11.164, 7.03], [4.742, 10.807, 12.6], [14.25, 13.461, 7.164]], "Te": [[14.114, 6.446, 9.184], [13.278, 2.444, 9.535], [3.02, 9.28, 5.132], [14.028, 12.502, 11.045], [12.22, 9.489, 11.817], [1.074, 1.215, 12.953], [11.27, 1.327, 6.069], [9.091, 4.79, 14.048], [5.248, 5.469, 6.544], [8.556, 13.526, 4.057], [10.522, 5.673, 10.374], [1.274, 8.546, 12.677], [2.908, 5.463, 3.821], [13.895, 8.14, 5.229], [4.841, 1.774, 9.107], [4.442, 4.799, 14.328], [12.225, 12.855, 0.226], [1.529, 2.483, 6.163], [0.278, 10.114, 2.035], [11.684, 11.498, 4.579], [9.946, 7.386, 6.521], [2.255, 6.116, 7.884], [12.66, 6.106, 12.997], [5.558, 5.555, 10.878], [1.881, 12.07, 0.801], [10.293, 8.809, 1.09], [7.154, 6.211, 2.724], [5.354, 0.406, 12.998], [12.824, 2.594, 0.537], [11.642, 5.978, 2.826], [1.755, 3.986, 11.043], [2.216, 2.109, 1.88], [5.279, 9.063, 8.897], [3.89, 8.75, 1.655]]}}, "structure_relaxed_by_dft": {"cubic_cell_side_angstrom": 14.466, "positions_angstrom": {"Ge": [[1.472, 0.965, 4.019], [9.052, 7.416, 13.717], [12.965, 3.918, 3.749], [14.432, 13.186, 13.691], [11.814, 1.746, 2.936], [14.288, 10.738, 4.707], [9.939, 9.477, 8.13], [2.975, 8.644, 7.647], [11.363, 12.739, 12.102], [4.126, 3.211, 11.415], [8.429, 0.36, 12.366], [4.097, 14.252, 6.152], [1.545, 11.847, 6.377], [13.368, 2.674, 6.898], [5.198, 14.236, 10.451], [7.603, 10.568, 2.495], [5.123, 12.653, 14.378], [6.582, 8.479, 1.323], [5.356, 4.164, 2.405], [8.774, 6.027, 8.508], [2.577, 0.484, 8.174], [11.594, 4.794, 0.502], [8.682, 13.026, 8.585], [6.275, 6.616, 8.632], [11.071, 1.1, 9.699], [7.602, 3.081, 1.335], [10.12, 7.958, 11.535], [8.901, 2.113, 9.013], [7.119, 1.219, 4.007], [7.978, 13.998, 1.531], [3.018, 9.927, 13.844], [5.268, 10.702, 5.075], [2.961, 6.545, 10.623], [13.77, 8.592, 7.82], [12.75, 13.725, 5.492], [12.767, 8.507, 14.318], [5.288, 7.335, 4.5], [0.769, 4.21, 2.547], [2.995, 6.249, 1.311], [0.957, 0.134, 10.476]], "Se": [[5.492, 12.382, 6.747], [7.159, 12.717, 10.427], [7.772, 2.424, 11.05], [12.848, 4.809, 6.025], [9.187, 1.27, 0.396], [1.183, 10.044, 8.516], [12.169, 10.278, 8.427], [6.765, 7.964, 13.472], [0.748, 5.814, 0.736], [8.575, 3.079, 3.641], [11.156, 0.928, 12.058], [2.804, 13.463, 4.237], [13.814, 0.027, 3.378], [11.03, 13.271, 8.969], [6.988, 9.073, 5.156], [5.365, 1.772, 5.458], [7.672, 12.063, 0.184], [5.91, 0.656, 1.989], [3.258, 12.988, 9.892], [7.865, 0.494, 7.523], [8.638, 9.243, 10.139], [8.703, 3.866, 7.404], [5.315, 11.59, 2.894], [8.601, 11.183, 7.082], [4.722, 10.972, 12.633], [14.279, 13.494, 7.252]], "Te": [[14.253, 6.476, 9.27], [13.266, 2.494, 9.509], [3.012, 9.338, 5.128], [14.067, 12.286, 11.256], [12.133, 9.51, 11.907], [1.153, 0.937, 13.034], [11.273, 1.307, 6.05], [9.152, 4.703, 14.012], [5.202, 5.465, 6.554], [8.702, 13.594, 4.024], [10.514, 5.65, 10.462], [1.528, 8.359, 12.599], [2.843, 5.489, 3.827], [13.961, 8.183, 5.238], [4.796, 1.987, 9.03], [4.465, 4.648, 14.399], [12.168, 12.787, 0.327], [1.474, 2.577, 6.074], [0.264, 10.059, 2.16], [11.756, 11.52, 4.663], [10.008, 7.395, 6.62], [2.225, 6.108, 7.754], [12.678, 6.095, 13.006], [5.616, 5.515, 10.944], [1.829, 11.983, 0.868], [10.226, 8.738, 1.096], [7.152, 6.267, 2.717], [5.339, 0.514, 12.948], [12.983, 2.648, 0.57], [11.66, 5.982, 2.809], [1.666, 4.223, 11.267], [2.307, 2.103, 1.899], [5.183, 9.024, 8.968], [3.899, 8.728, 1.65]]}}, "run_times": ["melt and quench on a learned NEP in LAMMPS, and an anneal on PET-MAD-S 1.6, 6 runs (100 atoms): 879 to 1,150 s each on 4 vCPUs (AMD EPYC).", "r²SCAN+rVV10 relaxation in VASP, 6 runs (100 atoms): 354 to 1,059 s each on 16 vCPUs (AMD EPYC, Intel Xeon).", "r²SCAN response to a field in VASP, 4 runs (100 atoms): 2,340 to 4,034 s each on 16 vCPUs (AMD EPYC, Intel Xeon).", "r²SCAN+rVV10 elastic constants in VASP, 6 runs (100 atoms): 567 to 1,640 s each on 16 vCPUs (AMD EPYC, Intel Xeon).", "HSE06 levels in VASP, 4 runs (100 atoms): 179 to 233 s each on 16 vCPUs (AMD EPYC, Intel Xeon).", "r²SCAN optical spectrum in VASP, 4 runs (100 atoms): 363 to 983 s each on 16 vCPUs (AMD EPYC, Intel Xeon).", "r²SCAN+rVV10 force constants in VASP, 3 runs (100 atoms): 611 to 758 s each on 16 vCPUs (AMD EPYC, Intel Xeon)."]}